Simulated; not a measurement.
{"formula": "BiTa2O6F", "space_group": "Imma", "property": "Seebeck coefficient against doping and temperature", "of": {"carriers": "holes"}, "method": {"name": "Boltzmann equation at a constant relaxation time, on r²SCAN's bands with spin–orbit coupling", "program": "The DFT code and BoltzTraP2 26.3.1", "known_error": "In our only tests with gaps over 1 eV in r²SCAN, on three oxides and TiCoSb, whose gaps reach 2.2 eV, it fell short of all 14 measured coefficients, typically by a third."}, "notes": ["BoltzTraP2 interpolated the bands from 160 k-points that symmetry leaves distinct, and misses further points near the edges by about 1 meV.", "Each mass is that of one parabolic band with as many holes and the same conductivity or Seebeck coefficient.", "The values without an axis are for grains of all orientations side by side.", "While one sign of carrier conducts, the coefficient depends on how the relaxation time changes with energy, and not on its length. The second set of values has scattering in proportion to the density of states, which in doped crystals missed measurements by more, nearly always falling short, and sometimes had the wrong sign.", "Doping only moves the Fermi level in the static crystal's bands, which is crude at 10²¹ per cm³. Phonon drag and polarons are left out, and whether the crystal can be so doped or so heated isn't calculated.", "The remaining notes are on the crystal's structure and ground state.", "With spin–orbit coupling a gap in r²SCAN is usually too narrow, so it needn't be nearer the real one than the gap without."], "caution": "Some of these results are doubtful; see the notes after them.", "structure": {"cell": {"a": 7.305, "b": 7.511, "c": 10.423}, "sites": [["Bi", "4a", 0, 0, 0], ["Ta", "4b", 0, 0, 0.5], ["Ta", "4c", 0.25, 0.25, 0.25], ["O", "4e", 0, 0.25, 0.1774], ["O", "4e", 0, 0.25, 0.5526], ["O", "16j", 0.2025, 0.0641, 0.3793], ["F", "4e", 0, 0.25, 0.8848]], "relaxed_in": "r²SCAN", "starting_structure": "a calculated one from the Materials Project"}, "values": {"net_doping_per_cm3": [1e+18, 1e+19, 1e+20, 1e+21], "seebeck_coefficient_microvolt_per_K": {"300 K": [764, 566, 369, 177], "600 K": [825, 626, 428, 230], "900 K": [857, 659, 461, 262]}, "seebeck_coefficient_with_scattering_by_density_of_states_microvolt_per_K": {"300 K": [707, 509, 315, 147], "600 K": [808, 610, 412, 221], "900 K": [855, 657, 459, 264]}, "seebeck_coefficient_by_axis_microvolt_per_K": {"a": {"300 K": [732, 534, 337, 144], "600 K": [793, 595, 396, 199], "900 K": [836, 638, 440, 244]}, "b": {"300 K": [788, 590, 392, 197], "600 K": [840, 641, 443, 243], "900 K": [865, 667, 468, 269]}, "c": {"300 K": [737, 539, 342, 150], "600 K": [801, 602, 404, 207], "900 K": [844, 646, 448, 251]}}, "conductivity_over_relaxation_time_1e18_per_ohm_m_s": {"300 K": [0.0058, 0.058, 0.58, 5.4], "600 K": [0.0047, 0.047, 0.47, 4.5], "900 K": [0.004, 0.04, 0.4, 3.9]}, "conductivity_over_relaxation_time_by_axis_1e18_per_ohm_m_s": {"a": {"300 K": [0.0032, 0.032, 0.31, 2.6], "600 K": [0.0019, 0.019, 0.19, 1.7], "900 K": [0.0015, 0.015, 0.15, 1.4]}, "b": {"300 K": [0.0096, 0.096, 0.96, 9.7], "600 K": [0.009, 0.09, 0.9, 8.9], "900 K": [0.0081, 0.081, 0.81, 8.0]}, "c": {"300 K": [0.0048, 0.048, 0.47, 4.0], "600 K": [0.0031, 0.031, 0.31, 2.8], "900 K": [0.0024, 0.024, 0.24, 2.3]}}, "fermi_level_below_the_valence_band_top_eV": {"300 K": [-0.17, -0.11, -0.04, 0.02], "600 K": [-0.39, -0.27, -0.15, -0.02], "900 K": [-0.62, -0.45, -0.27, -0.08]}, "conductivity_mass_in_electron_masses": {"300 K": [4.8, 4.8, 4.9, 5.2], "600 K": [6.0, 6.0, 6.0, 6.3], "900 K": [7.0, 7.0, 7.0, 7.3]}, "seebeck_mass_in_electron_masses": {"300 K": [8.1, 8.2, 8.1, 7.8], "600 K": [6.5, 6.5, 6.5, 6.2], "900 K": [5.6, 5.6, 5.6, 5.4]}, "highest_power_factor_over_relaxation_time_1e10_W_per_m_K2_s": {"300 K": 17, "600 K": 24, "900 K": 27}, "doping_at_that_power_factor_per_cm3": {"300 K": 1e+21, "600 K": 1e+21, "900 K": 1e+21}, "seebeck_coefficient_at_that_power_factor_microvolt_per_K": {"300 K": 177, "600 K": 230, "900 K": 262}, "gap_of_these_bands_eV": 2.35}, "ground_state": {"method": "r²SCAN", "program": "dft", "energy_above_hull_meV_per_atom": 75, "magnetic_order": "none"}, "notes_on_the_results": {"notes": ["The bands have a gap of 2.35 eV, against a gap of 2.83 eV without spin–orbit coupling.", "Within 0.3 eV of their top, the valence bands have maxima at a point near k = (0, 0.7, 0) (2 valleys), at the zone-boundary point k = (0.5, 0.5, 0) (2 valleys, 0.06 eV lower), at the zone-boundary point k = (0, 0.5, 0.5) (2 valleys, 0.08 eV lower), at the zone-boundary point k = (0, 0, 1) (one valley, 0.23 eV lower) and further off at other points. Here k is in the reciprocal axes of the conventional cell. Valleys with a barrier of under 15 meV between them count as one.", "The highest power factor is sought among the dopings of 10¹⁷ to 10²¹ per cm³ that give the coefficient the carriers' own sign, and leave the Fermi level within 0.5 eV of the gap. At 300, 600 and 900 K it is still rising at one of those limits.", "The remaining notes are on the crystal's structure and ground state.", "Without spin–orbit coupling, a wide gap in r²SCAN of an oxide of Bi is typically within about 10% of the measured edge of absorption."]}, "run_times": {"this_property": ["r²SCAN+SOC single point with band energies, 3 runs (20 atoms, 45 k-points): from 26 s (bands at 21 k-points) to 1.9 min (bands at 148 k-points) on 16 vCPUs (Intel Xeon), summing to 2.9 min.", "BoltzTraP2, band interpolation and Boltzmann transport (20 atoms, 12 bands, 160 irreducible k-points): 6 s on 4 vCPUs (Intel Xeon).", "BoltzTraP2, band interpolation and search for valleys (20 atoms, 12 bands, 160 irreducible k-points): 3 s on 4 vCPUs (Intel Xeon).", "Together these used 47 vCPU-minutes."]}}